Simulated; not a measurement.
{"material": "amorphous Al₂Sr₂O₅ on monolayer WS₂", "family": "amorphous insulators on monolayer channels", "design": {"channel": "WS2", "host": "Sr", "guest": "Al", "share": 0.5, "nitrogen": 0}, "what": "one cell of amorphous Al₂Sr₂O₅", "formula": "Al24Sr24O60", "method": "Quenched from the melt with the learned potential PET-MAD, which also gave the vibrations, and relaxed with its cell in r²SCAN (our DFT code). The gap with vibrations is from one snapshot, so its difference from the gap at rest is noisy. A gap is at Γ. It passes over one filled level for every 20 anions, and up to as many empty ones that are spread over fewer than ten atoms. Our DFT code is version 0.2.0, and VASP is version 6.6.1, in our patched build r10. PET-MAD gives forces in two ways, as the gradient of its energy and by a quicker direct prediction, which needn't agree with it. This cell was quenched with the gradient, and the glasses in the method's own check against measurements with the direct forces. The optical permittivity is from r²SCAN in VASP.", "check_against_measurements": {"summary": "This method failed its check, against 20 barriers for holes by photoemission on MoS₂ and WS₂ of one or more layers. A change of insulator was 1.31 eV off (root mean square), where 0.5 was allowed and predicting no change gives 1.28. The values were 1.0 eV off, and the worst, one each of TiO₂ and ZnO, 2.5 eV. Three changes of channel on silica were 0.95 eV off, against 0.57. Six conduction edges by internal photoemission were from 0.4 eV too low to 1.4 eV too high. These figures are from before hydrogen was tethered to the anions in the melt. The channel's gap, which the barrier for electrons subtracts, is unchecked, as are the density, the permittivity and the bonds.", "properties": {}}, "caveats": ["By our own rule, a cell is partly crystallised if its cations' strongest Bragg peak is over half a perfect crystal's. Glassy ones have 0.15 to 0.4 of it, and some lie between.", "The hybrid's gaps of these glasses can miss those of real films by about 2 eV either way. Silica's is 9.9 eV against a measured 8.9 (Afanas'ev and Stesmans, 2000)."], "quench_ps": 13.8, "partly_crystallised": false, "density_g_cm3": 3.617, "optical_permittivity_zz": 2.79, "gap_ev": {"r2scan": 3.614, "hse06": 4.617, "dielectric_dependent_pbe0": 6.338, "dielectric_dependent_pbe0_with_vibrations": 6.111}, "cations": {"Al": {"anions_around": 4.0, "median_bond_angstrom": 1.763}, "Sr": {"anions_around": 6.042, "median_bond_angstrom": 2.559}}, "largest_force_left_ev_angstrom": 0.027, "structure_from_learned_potential": {"lattice_angstrom": [[11.995, 0.0, 0.0], [0.0, 11.995, 0.0], [0.0, 0.0, 11.995]], "sites_fractional": [["O", 0.2271, 0.2347, 0.5136], ["O", 0.2249, 0.8926, 0.7019], ["Al", 0.7725, 0.8566, 0.4748], ["O", 0.4106, 0.8147, 0.857], ["O", 0.9371, 0.1676, 0.472], ["Sr", 0.2843, 0.4243, 0.2459], ["O", 0.3411, 0.046, 0.8075], ["Sr", 0.2337, 0.1628, 0.9489], ["O", 0.2085, 0.3571, 0.0469], ["Al", 0.5194, 0.9761, 0.5309], ["O", 0.6102, 0.8745, 0.1671], ["Sr", 0.9643, 0.2983, 0.7171], ["O", 0.7807, 0.3787, 0.6722], ["Sr", 0.3339, 0.6476, 0.9553], ["O", 0.4287, 0.0074, 0.4197], ["Sr", 0.3821, 0.6074, 0.459], ["O", 0.7345, 0.126, 0.3586], ["Sr", 0.95, 0.9517, 0.8499], ["Sr", 0.8011, 0.5308, 0.5403], ["O", 0.7984, 0.8525, 0.3305], ["O", 0.8085, 0.7422, 0.565], ["O", 0.7973, 0.4507, 0.1577], ["Sr", 0.5352, 0.1756, 0.3786], ["Al", 0.5686, 0.4252, 0.4421], ["Sr", 0.7349, 0.2055, 0.5635], ["Al", 0.8682, 0.7612, 0.6993], ["O", 0.5703, 0.1017, 0.5859], ["Sr", 0.5023, 0.157, 0.7692], ["Sr", 0.2619, 0.8789, 0.4822], ["O", 0.3532, 0.2994, 0.6976], ["Al", 0.8749, 0.7191, 0.0433], ["Al", 0.8251, 0.3774, 0.0335], ["Sr", 0.1949, 0.1082, 0.6778], ["Al", 0.1399, 0.7757, 0.6878], ["Al", 0.1422, 0.3597, 0.4815], ["O", 0.1142, 0.2899, 0.8423], ["O", 0.2659, 0.4414, 0.5074], ["O", 0.9839, 0.755, 0.9539], ["O", 0.7614, 0.6602, 0.9722], ["Al", 0.8374, 0.5754, 0.2324], ["O", 0.7574, 0.2466, 0.0453], ["O", 0.5258, 0.1411, 0.1887], ["Sr", 0.8818, 0.3362, 0.3299], ["Al", 0.8637, 0.0702, 0.3817], ["O", 0.3307, 0.4546, 0.8734], ["O", 0.7066, 0.2145, 0.8116], ["O", 0.5819, 0.0878, 0.9672], ["Al", 0.4683, 0.1346, 0.0561], ["Al", 0.4126, 0.4126, 0.7655], ["O", 0.1819, 0.6925, 0.5745], ["Al", 0.2544, 0.731, 0.259], ["O", 0.9339, 0.6577, 0.1619], ["O", 0.4048, 0.4888, 0.0847], ["Al", 0.3479, 0.3861, 0.0015], ["O", 0.8063, 0.0413, 0.9655], ["O", 0.1035, 0.3356, 0.3438], ["O", 0.0878, 0.0267, 0.9846], ["O", 0.1111, 0.015, 0.5113], ["Sr", 0.1881, 0.5131, 0.7004], ["Al", 0.7051, 0.3581, 0.7924], ["O", 0.3669, 0.7715, 0.3457], ["Sr", 0.667, 0.8726, 0.9609], ["O", 0.0463, 0.416, 0.5746], ["O", 0.9999, 0.8202, 0.6927], ["Sr", 0.7047, 0.058, 0.1722], ["O", 0.6657, 0.5964, 0.7523], ["Al", 0.7223, 0.7973, 0.217], ["Al", 0.3621, 0.9084, 0.7555], ["O", 0.4874, 0.4742, 0.332], ["Sr", 0.6065, 0.7831, 0.6804], ["Sr", 0.1285, 0.1349, 0.3578], ["O", 0.1393, 0.8037, 0.3213], ["O", 0.8978, 0.6291, 0.7749], ["Al", 0.774, 0.5841, 0.8513], ["O", 0.4455, 0.9009, 0.6349], ["Al", 0.7138, 0.1502, 0.9419], ["Al", 0.0268, 0.6482, 0.8656], ["O", 0.4768, 0.3253, 0.5019], ["Al", 0.5673, 0.5197, 0.6783], ["O", 0.699, 0.3627, 0.4268], ["Al", 0.9795, 0.0474, 0.5612], ["O", 0.6334, 0.8838, 0.5077], ["O", 0.8656, 0.9725, 0.4994], ["O", 0.7731, 0.837, 0.7808], ["O", 0.4186, 0.2581, 0.9852], ["Sr", 0.9558, 0.1413, 0.066], ["O", 0.5923, 0.5382, 0.5375], ["O", 0.4218, 0.5375, 0.6869], ["Sr", 0.2442, 0.9018, 0.982], ["O", 0.9463, 0.0662, 0.26], ["O", 0.8915, 0.5337, 0.361], ["O", 0.3536, 0.0433, 0.0694], ["O", 0.9661, 0.3407, 0.0243], ["Sr", 0.4321, 0.9232, 0.2292], ["O", 0.0645, 0.5131, 0.8982], ["O", 0.1558, 0.6902, 0.8075], ["Al", 0.0906, 0.3825, 0.9553], ["O", 0.5616, 0.3924, 0.7648], ["O", 0.7109, 0.653, 0.2345], ["Al", 0.3427, 0.3216, 0.5524], ["O", 0.7705, 0.4387, 0.9016], ["O", 0.9832, 0.0951, 0.6969], ["O", 0.2311, 0.593, 0.3033], ["Sr", 0.9857, 0.8627, 0.22], ["O", 0.8148, 0.8388, 0.1038], ["Sr", 0.586, 0.5085, 0.1672], ["Sr", 0.0713, 0.6261, 0.4117], ["O", 0.2821, 0.7648, 0.1184]]}, "structure_after_r2scan": {"lattice_angstrom": [[11.655, 0.075, -0.083], [0.075, 12.307, 0.224], [-0.083, 0.224, 11.881]], "sites_fractional": [["O", 0.2338, 0.2331, 0.5092], ["O", 0.2333, 0.8781, 0.7067], ["Al", 0.7795, 0.8608, 0.4704], ["O", 0.4395, 0.81, 0.8534], ["O", 0.9426, 0.1644, 0.4771], ["Sr", 0.2684, 0.435, 0.2482], ["O", 0.348, 0.0329, 0.8095], ["Sr", 0.2271, 0.1582, 0.9438], ["O", 0.2027, 0.3477, 0.0614], ["Al", 0.5233, 0.9818, 0.5266], ["O", 0.6167, 0.883, 0.1629], ["Sr", 0.9637, 0.2789, 0.7235], ["O", 0.7842, 0.38, 0.6757], ["Sr", 0.3354, 0.639, 0.9402], ["O", 0.4241, 0.0148, 0.4164], ["Sr", 0.373, 0.6039, 0.4591], ["O", 0.7324, 0.131, 0.3615], ["Sr", 0.9521, 0.9456, 0.8558], ["Sr", 0.8073, 0.5288, 0.5423], ["O", 0.8107, 0.8592, 0.326], ["O", 0.8117, 0.744, 0.5627], ["O", 0.7655, 0.4609, 0.1627], ["Sr", 0.5307, 0.1846, 0.3734], ["Al", 0.5681, 0.4266, 0.4448], ["Sr", 0.7319, 0.2153, 0.5605], ["Al", 0.8692, 0.7619, 0.7002], ["O", 0.5693, 0.1024, 0.5848], ["Sr", 0.5053, 0.1557, 0.7669], ["Sr", 0.267, 0.8723, 0.4727], ["O", 0.3473, 0.2944, 0.7029], ["Al", 0.8798, 0.7129, 0.0451], ["Al", 0.8082, 0.3841, 0.0481], ["Sr", 0.2171, 0.0881, 0.6571], ["Al", 0.1409, 0.7707, 0.685], ["Al", 0.138, 0.3546, 0.4824], ["O", 0.0572, 0.2692, 0.9], ["O", 0.2632, 0.4367, 0.5055], ["O", 0.9928, 0.7468, 0.9554], ["O", 0.7633, 0.6544, 0.9751], ["Al", 0.8272, 0.5749, 0.2343], ["O", 0.7554, 0.249, 0.0443], ["O", 0.5267, 0.137, 0.1882], ["Sr", 0.8835, 0.3396, 0.3173], ["Al", 0.867, 0.0762, 0.384], ["O", 0.3132, 0.4438, 0.8721], ["O", 0.7127, 0.2165, 0.8096], ["O", 0.5815, 0.0912, 0.9642], ["Al", 0.4679, 0.1354, 0.0544], ["Al", 0.4056, 0.4052, 0.7707], ["O", 0.1742, 0.6971, 0.564], ["Al", 0.2669, 0.7346, 0.2463], ["O", 0.9355, 0.6494, 0.1682], ["O", 0.3964, 0.4844, 0.0803], ["Al", 0.3391, 0.3802, 0.0051], ["O", 0.8131, 0.0473, 0.9684], ["O", 0.0994, 0.335, 0.3436], ["O", 0.0883, 0.0095, 0.0074], ["O", 0.119, 0.0091, 0.5027], ["Sr", 0.1812, 0.5155, 0.6859], ["Al", 0.7081, 0.3583, 0.7967], ["O", 0.3787, 0.7674, 0.3416], ["Sr", 0.6576, 0.8761, 0.956], ["O", 0.0468, 0.3972, 0.5863], ["O", 0.0016, 0.8232, 0.695], ["Sr", 0.7122, 0.059, 0.1755], ["O", 0.6598, 0.5941, 0.7544], ["Al", 0.7318, 0.8036, 0.215], ["Al", 0.3742, 0.9013, 0.755], ["O", 0.4764, 0.4731, 0.3357], ["Sr", 0.6067, 0.7775, 0.6712], ["Sr", 0.1339, 0.1391, 0.352], ["O", 0.154, 0.8248, 0.2879], ["O", 0.898, 0.6293, 0.7762], ["Al", 0.7725, 0.5818, 0.8547], ["O", 0.4476, 0.9032, 0.6279], ["Al", 0.7158, 0.1531, 0.943], ["Al", 0.0285, 0.6397, 0.8697], ["O", 0.4851, 0.3238, 0.513], ["Al", 0.5622, 0.517, 0.6809], ["O", 0.702, 0.3676, 0.4263], ["Al", 0.9879, 0.0417, 0.5629], ["O", 0.637, 0.8911, 0.4994], ["O", 0.8713, 0.9728, 0.4998], ["O", 0.7709, 0.8355, 0.7791], ["O", 0.4114, 0.2557, 0.9817], ["Sr", 0.9605, 0.1593, 0.0546], ["O", 0.5888, 0.5361, 0.5388], ["O", 0.4117, 0.5303, 0.6889], ["Sr", 0.2625, 0.9007, 0.9814], ["O", 0.9454, 0.0782, 0.257], ["O", 0.8911, 0.5297, 0.3615], ["O", 0.3529, 0.0449, 0.0689], ["O", 0.9542, 0.3605, 0.0806], ["Sr", 0.4387, 0.9304, 0.2337], ["O", 0.0575, 0.507, 0.914], ["O", 0.1572, 0.6757, 0.8014], ["Al", 0.0703, 0.3827, 0.9875], ["O", 0.5594, 0.3911, 0.7702], ["O", 0.7089, 0.6653, 0.2417], ["Al", 0.3448, 0.3204, 0.5548], ["O", 0.769, 0.4387, 0.906], ["O", 0.0071, 0.0837, 0.6999], ["O", 0.2237, 0.6062, 0.2996], ["Sr", 0.0036, 0.8991, 0.1749], ["O", 0.822, 0.834, 0.0951], ["Sr", 0.5651, 0.5431, 0.1732], ["Sr", 0.0478, 0.6638, 0.3738], ["O", 0.3074, 0.7521, 0.105]]}, "run_times": ["r²SCAN and HSE06 on the channel in our DFT code, 2 runs (3 to 12 atoms): 22 to 28 s each on 16 vCPUs (AMD EPYC, Intel Xeon).", "melt and quench of the film with PET-MAD, 16 runs (138 atoms): 808 to 5,448 s each on 4 vCPUs (AMD EPYC, Intel Xeon).", "relaxation of the sheet on the film with PET-MAD and D3, 16 runs (174 atoms): 375 to 2,332 s each on 4 vCPUs (AMD EPYC).", "r²SCAN+rVV10 relaxation of the stack in our DFT code, 16 runs (174 atoms): 80 to 173 s each on 16 vCPUs (AMD EPYC).", "melt, quench and vibrations of the glass with PET-MAD, on its energy's gradient, 6 runs (108 atoms): 2,146 to 4,028 s each on 4 vCPUs (AMD EPYC, Intel Xeon).", "r²SCAN relaxation of the glass in our DFT code, 6 runs (108 atoms): 80 to 471 s each on 16 vCPUs (AMD EPYC, Intel Xeon).", "levels of the glass in our DFT code, once with HSE06 and twice with dielectric-dependent PBE0, 6 runs (108 atoms): 180 to 767 s each on 16 vCPUs (AMD EPYC, Intel Xeon)."]}